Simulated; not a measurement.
{"formula": "AgCu3Mn4O12", "space_group": "Im-3", "property": "magnetic ground state among collinear orders", "method": {"name": "r²SCAN+U (U = 3 eV on Cu and 1.7 eV on Mn)", "program": "dft", "known_error": "On oxides and halides with a U in our tests, it told rightly whether a magnet has a net moment or is an antiferromagnet in 158 of 184, missed measured ordered moments by 0.3 μB on average, and gave an order to 10 of 11 that really have none. Its competing phases and elements may have used any of our builds. Put on one zero, their energies agreed within 0.13 meV per atom in nine of ten, but about one magnetic run in fifty ended in another state."}, "notes": ["The moments are spins alone, and a site's is that within a sphere whose radius is about 0.4 of its atom's shortest bond.", "The polarisation is averaged over about 0.1 eV.", "Moments that are too large can reverse the polarisation's sign, as they do in iron."], "caution": "Some of these results are doubtful; see the notes after them.", "values": {"magnetic_order": "ferrimagnetic", "kind_of_order_is_decided_in_this_method": true, "net_moment_μB_per_formula_unit": 8.04, "magnetisation_T": 0.5, "site_moments_μB": {"Ag": -0.22, "Cu": -0.67, "Mn": 2.6, "O": -0.13}, "spin_polarisation_at_fermi_level_percent": 87, "list_of_orders": [{"order": "the ground state's order (spins opposed in all of the Cu–Mn pairs at 3.13 Å, none of the Cu–Cu pairs at 3.61 Å and none of the Mn–Mn pairs at 3.61 Å)", "energy_meV_per_magnetic_atom": -28}, {"order": "spins opposed in half of the Cu–Mn pairs at 3.13 Å, none of the Cu–Cu pairs at 3.61 Å and 2/3 of the Mn–Mn pairs at 3.61 Å", "energy_meV_per_magnetic_atom": -23}, {"order": "spins opposed in half of the Cu–Mn pairs at 3.13 Å, 2/3 of the Cu–Cu pairs at 3.61 Å and 2/3 of the Mn–Mn pairs at 3.61 Å", "energy_meV_per_magnetic_atom": -21}, {"order": "spins opposed in half of the Cu–Mn pairs at 3.13 Å, 1/3 of the Cu–Cu pairs at 3.61 Å and all of the Mn–Mn pairs at 3.61 Å", "energy_meV_per_magnetic_atom": -21}, {"order": "parallel spins", "energy_meV_per_magnetic_atom": 0}]}, "structure": {"cell": {"a": 7.208}, "sites": [["Ag", "2a", 0, 0, 0], ["Cu", "6b", 0, 0.5, 0.5], ["Mn", "8c", 0.25, 0.25, 0.25], ["O", "24g", 0, 0.186, 0.3059]], "relaxed_in": "r²SCAN+U (U = 3 eV on Cu and 1.7 eV on Mn)", "starting_structure": "a calculated one from the Alexandria database"}, "ground_state": {"method": "r²SCAN+U", "program": "dft", "energy_above_hull_meV_per_atom": 62}, "notes_on_the_results": {"notes": ["By their coarse meshes of k-points, the list's energies can be several meV off.", "Spins are opposed in all of the Cu–Mn pairs at 3.12 Å and in none of the Cu–Cu pairs at 3.60 Å. The pairs that O bridges at over 140° are Mn–O–Mn at 3.60 Å (142°), all parallel.", "This is the lowest state found from 12 collinear starts. The list's distances and energies, per Cu or Mn atom, are from rougher runs with fewer k-points, on the structure relaxed from parallel spins. With the two compared states relaxed and with the full k-points, this state lies 41 meV per Cu or Mn atom below parallel spins. The list leaves out further states, from −18.6 up.", "The electrons with a U may settle in several states, and this is the lowest that a search found in this cell.", "The ground state's Fermi level lies about 0.2 eV below a gap of about 0.3 eV, with 1 hole between them for every 20 atoms. The minority spin has a gap of 1.85 eV, with the Fermi level within 0.05 eV of its lower edge.", "The crystal comes out as a metal with its U, which suits insulators: a U favours moments, and an order of charges or orbitals that would open a gap can be missed."]}}